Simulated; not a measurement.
{"material": "amorphous Ta₀.₇P₀.₃O₂.₅ on InGaSb₂", "family": "amorphous insulators on silicon, germanium and other cubic channels", "design": {"channel": "InGaSb2", "host": "Ta", "guest": "P", "share": 0.3, "nitrogen": 0}, "what": "one cell of amorphous Ta₀.₇P₀.₃O₂.₅", "formula": "Ta21O75P9", "method": "Quenched from the melt with the learned potential PET-MAD, which also gave the vibrations, and relaxed with its cell in r²SCAN (our DFT code). The gap with vibrations is from one snapshot, so its difference from the gap at rest is noisy. A gap is at Γ. It passes over one filled level for every 20 anions, and up to as many empty ones that are spread over fewer than ten atoms. The optical permittivity is from r²SCAN in VASP.", "check_against_measurements": {"summary": "This method failed its check, against internal photoemission from one group on 12 channels and photoemission from seven groups on silicon. Between channels, a change in the insulator's conduction edge over the channel's valence edge was 0.68 eV off (root mean square), where 0.5 was allowed and predicting no change gives 0.70. A change of insulator was 0.69 eV off for electrons, against 0.64, and 0.87 for holes, against 0.92. Without silica, both were about twice as far off as predicting no change. Against internal photoemission, the conduction edges of insulators other than silica lay 0.5 eV too low on silicon, on average, and 0.5 eV too high on germanium. Barriers for holes were 0.7 eV too high on average, and Al₂O₃'s and HfO₂'s on silicon 0.9 to 2.3 eV too high. Nine of the alloy channels weren't compared, SiGe among them. The channel's gap, which the barrier for electrons subtracts, is unchecked, as are the density, the permittivity and the bonds.", "properties": {}}, "caveats": ["By our own rule, a cell is partly crystallised if its cations' strongest Bragg peak is over half a perfect crystal's. Glassy ones have 0.15 to 0.4 of it, and some lie between.", "The hybrid's gaps of these glasses can miss those of real films by about 2 eV either way. Silica's is 9.9 eV against a measured 8.9 (Afanas'ev and Stesmans, 2000)."], "quench_ps": 13.8, "partly_crystallised": false, "density_g_cm3": 5.189, "optical_permittivity_zz": 3.307, "gap_ev": {"r2scan": 4.032, "hse06": 5.12, "dielectric_dependent_pbe0": 6.387, "dielectric_dependent_pbe0_with_vibrations": 6.127}, "cations": {"P": {"anions_around": 4.0, "median_bond_angstrom": 1.53}, "Ta": {"anions_around": 5.524, "median_bond_angstrom": 1.959}}, "largest_force_left_ev_angstrom": 0.055, "structure_from_learned_potential": {"lattice_angstrom": [[11.917, 0.0, 0.0], [0.0, 11.917, 0.0], [0.0, 0.0, 11.917]], "sites_fractional": [["O", 0.3615, 0.0424, 0.6572], ["P", 0.1231, 0.5115, 0.7298], ["Ta", 0.3166, 0.8933, 0.3668], ["O", 0.9453, 0.4165, 0.4458], ["P", 0.462, 0.7503, 0.5609], ["Ta", 0.9803, 0.1032, 0.5629], ["O", 0.4076, 0.0181, 0.4366], ["O", 0.3855, 0.5419, 0.7057], ["O", 0.6408, 0.6072, 0.2283], ["O", 0.2273, 0.9074, 0.5003], ["O", 0.3434, 0.8334, 0.8852], ["O", 0.4343, 0.9487, 0.0548], ["O", 0.653, 0.949, 0.782], ["Ta", 0.6159, 0.7977, 0.7836], ["O", 0.7652, 0.9072, 0.5854], ["O", 0.1393, 0.7887, 0.9916], ["P", 0.4948, 0.5236, 0.6457], ["Ta", 0.1152, 0.6505, 0.293], ["P", 0.6323, 0.5047, 0.3046], ["Ta", 0.2287, 0.9583, 0.6475], ["O", 0.3519, 0.2493, 0.5341], ["O", 0.9216, 0.7265, 0.8621], ["O", 0.0247, 0.0748, 0.1432], ["O", 0.159, 0.3767, 0.4313], ["O", 0.7967, 0.5304, 0.8134], ["Ta", 0.6669, 0.6783, 0.0751], ["Ta", 0.0316, 0.4283, 0.9643], ["O", 0.8232, 0.7088, 0.0794], ["O", 0.018, 0.1192, 0.4067], ["O", 0.3277, 0.479, 0.4844], ["O", 0.4443, 0.903, 0.2625], ["O", 0.8576, 0.5026, 0.2609], ["O", 0.7643, 0.1413, 0.7981], ["O", 0.4967, 0.6197, 0.0543], ["O", 0.5431, 0.8281, 0.6194], ["Ta", 0.2694, 0.8679, 0.0152], ["O", 0.0452, 0.6967, 0.1651], ["Ta", 0.323, 0.7042, 0.7852], ["Ta", 0.658, 0.4711, 0.8708], ["O", 0.0228, 0.2549, 0.5574], ["O", 0.2367, 0.0107, 0.2809], ["O", 0.1408, 0.3723, 0.0543], ["O", 0.6695, 0.3975, 0.2393], ["Ta", 0.4503, 0.1244, 0.5374], ["Ta", 0.2546, 0.3742, 0.1763], ["O", 0.7714, 0.2572, 0.0724], ["O", 0.975, 0.658, 0.3731], ["O", 0.5962, 0.5188, 0.7248], ["O", 0.495, 0.4627, 0.9192], ["Ta", 0.8236, 0.3657, 0.187], ["O", 0.2809, 0.2194, 0.1218], ["O", 0.4289, 0.7834, 0.4427], ["O", 0.6924, 0.531, 0.0131], ["O", 0.0324, 0.5824, 0.9743], ["O", 0.8234, 0.0079, 0.1688], ["Ta", 0.9741, 0.7367, 0.0112], ["O", 0.5152, 0.4779, 0.3472], ["Ta", 0.4359, 0.3544, 0.4344], ["Ta", 0.1783, 0.1102, 0.1745], ["O", 0.696, 0.3254, 0.8771], ["O", 0.4827, 0.7119, 0.7947], ["O", 0.2195, 0.7714, 0.317], ["Ta", 0.7278, 0.0517, 0.6743], ["O", 0.6538, 0.752, 0.9317], ["O", 0.5154, 0.6278, 0.5609], ["O", 0.113, 0.0614, 0.6536], ["O", 0.509, 0.4196, 0.5732], ["O", 0.9166, 0.4198, 0.0718], ["O", 0.2084, 0.8372, 0.7403], ["O", 0.5905, 0.1028, 0.6154], ["P", 0.9173, 0.0135, 0.0908], ["O", 0.3534, 0.78, 0.1254], ["Ta", 0.8715, 0.5471, 0.42], ["O", 0.3495, 0.342, 0.2991], ["O", 0.3508, 0.7442, 0.6259], ["O", 0.9318, 0.7797, 0.6452], ["O", 0.5752, 0.8057, 0.1366], ["O", 0.5299, 0.2284, 0.4313], ["O", 0.3312, 0.6003, 0.9235], ["O", 0.9405, 0.3088, 0.8863], ["O", 0.357, 0.4603, 0.0805], ["O", 0.824, 0.1353, 0.5713], ["O", 0.8957, 0.0872, 0.9821], ["Ta", 0.8687, 0.6421, 0.7232], ["P", 0.4603, 0.861, 0.1424], ["P", 0.8926, 0.894, 0.6079], ["O", 0.9075, 0.9887, 0.6991], ["O", 0.1854, 0.6195, 0.7534], ["O", 0.9577, 0.8985, 0.0428], ["O", 0.9643, 0.937, 0.5099], ["O", 0.1327, 0.2543, 0.2605], ["O", 0.1713, 0.4533, 0.6226], ["O", 0.8426, 0.5909, 0.5716], ["Ta", 0.0297, 0.2799, 0.3938], ["P", 0.2022, 0.4782, 0.4951], ["O", 0.1305, 0.4261, 0.8234], ["O", 0.7052, 0.5267, 0.4091], ["P", 0.4207, 0.5385, 0.9941], ["O", 0.2138, 0.0129, 0.0482], ["Ta", 0.8206, 0.2191, 0.9264], ["O", 0.1794, 0.5115, 0.2391], ["O", 0.7263, 0.7181, 0.7152], ["O", 0.9047, 0.2781, 0.2858], ["O", 0.1527, 0.5881, 0.4587], ["O", 0.0018, 0.5425, 0.7103]]}, "structure_after_r2scan": {"lattice_angstrom": [[12.02, -0.082, 0.009], [-0.082, 11.66, 0.07], [0.009, 0.07, 12.052]], "sites_fractional": [["O", 0.3633, 0.0338, 0.6496], ["P", 0.1215, 0.5065, 0.7314], ["Ta", 0.3173, 0.8926, 0.3645], ["O", 0.9566, 0.4248, 0.4398], ["P", 0.4624, 0.7567, 0.563], ["Ta", 0.9833, 0.1019, 0.5623], ["O", 0.4052, 0.0221, 0.4299], ["O", 0.3829, 0.5449, 0.7087], ["O", 0.6421, 0.6105, 0.2246], ["O", 0.2264, 0.8999, 0.4955], ["O", 0.3406, 0.8403, 0.8837], ["O", 0.4286, 0.9565, 0.0583], ["O", 0.658, 0.9527, 0.7822], ["Ta", 0.6189, 0.7989, 0.7793], ["O", 0.7648, 0.9053, 0.5896], ["O", 0.139, 0.7857, 0.9904], ["P", 0.4916, 0.5254, 0.6504], ["Ta", 0.1122, 0.6505, 0.2906], ["P", 0.637, 0.5086, 0.3052], ["Ta", 0.2299, 0.95, 0.6418], ["O", 0.354, 0.2487, 0.5354], ["O", 0.9206, 0.7216, 0.8622], ["O", 0.0206, 0.0816, 0.138], ["O", 0.1652, 0.3697, 0.4353], ["O", 0.7912, 0.5226, 0.8123], ["Ta", 0.6661, 0.681, 0.0713], ["Ta", 0.037, 0.421, 0.9693], ["O", 0.8225, 0.71, 0.0754], ["O", 0.0281, 0.117, 0.4085], ["O", 0.3262, 0.4846, 0.488], ["O", 0.4428, 0.8952, 0.2597], ["O", 0.8616, 0.5044, 0.2614], ["O", 0.7707, 0.1484, 0.7899], ["O", 0.5001, 0.6226, 0.0502], ["O", 0.5469, 0.8349, 0.6168], ["Ta", 0.2681, 0.8682, 0.0136], ["O", 0.0432, 0.6943, 0.1627], ["Ta", 0.3221, 0.7063, 0.7868], ["Ta", 0.6519, 0.468, 0.8745], ["O", 0.0183, 0.2579, 0.5556], ["O", 0.2341, 0.0078, 0.2782], ["O", 0.1567, 0.3686, 0.0459], ["O", 0.6732, 0.3979, 0.2459], ["Ta", 0.4519, 0.1243, 0.5347], ["Ta", 0.2537, 0.3747, 0.1798], ["O", 0.7699, 0.2637, 0.0743], ["O", 0.9748, 0.67, 0.3729], ["O", 0.5903, 0.5211, 0.7304], ["O", 0.4902, 0.4601, 0.9224], ["Ta", 0.8272, 0.3622, 0.194], ["O", 0.2858, 0.2173, 0.1305], ["O", 0.4292, 0.786, 0.4452], ["O", 0.6913, 0.5281, 0.0136], ["O", 0.0282, 0.5767, 0.9759], ["O", 0.8265, 0.9977, 0.1722], ["Ta", 0.9727, 0.735, 0.009], ["O", 0.521, 0.4833, 0.3518], ["Ta", 0.4354, 0.3606, 0.4354], ["Ta", 0.1768, 0.1087, 0.1723], ["O", 0.6811, 0.3174, 0.8822], ["O", 0.4813, 0.7208, 0.7955], ["O", 0.2221, 0.7682, 0.3099], ["Ta", 0.7294, 0.0572, 0.6694], ["O", 0.6566, 0.7493, 0.9258], ["O", 0.5125, 0.6315, 0.5657], ["O", 0.1182, 0.0573, 0.6457], ["O", 0.5048, 0.4206, 0.5784], ["O", 0.9419, 0.4002, 0.0926], ["O", 0.2047, 0.8321, 0.7416], ["O", 0.5918, 0.1064, 0.6136], ["P", 0.9161, 0.0122, 0.0915], ["O", 0.3552, 0.7751, 0.1176], ["Ta", 0.875, 0.5533, 0.4191], ["O", 0.3494, 0.3486, 0.3028], ["O", 0.3525, 0.7555, 0.6294], ["O", 0.9316, 0.7784, 0.6483], ["O", 0.5744, 0.8126, 0.1267], ["O", 0.529, 0.2338, 0.4294], ["O", 0.3319, 0.6027, 0.9262], ["O", 0.9306, 0.3122, 0.8948], ["O", 0.3589, 0.4652, 0.0867], ["O", 0.8261, 0.1344, 0.5638], ["O", 0.8837, 0.0844, 0.9844], ["Ta", 0.8666, 0.636, 0.7235], ["P", 0.458, 0.8613, 0.1384], ["P", 0.8913, 0.8931, 0.6084], ["O", 0.911, 0.9911, 0.6955], ["O", 0.1868, 0.6147, 0.7568], ["O", 0.9608, 0.8992, 0.0408], ["O", 0.9585, 0.9345, 0.5074], ["O", 0.1297, 0.2603, 0.2559], ["O", 0.1678, 0.452, 0.6226], ["O", 0.8466, 0.5857, 0.5724], ["Ta", 0.0316, 0.2807, 0.392], ["P", 0.2014, 0.4774, 0.4965], ["O", 0.1272, 0.4164, 0.8224], ["O", 0.7099, 0.5375, 0.4066], ["P", 0.4203, 0.5396, 0.996], ["O", 0.2093, 0.0144, 0.0474], ["Ta", 0.8114, 0.2189, 0.9289], ["O", 0.1737, 0.5085, 0.2391], ["O", 0.7266, 0.7142, 0.7131], ["O", 0.8988, 0.2715, 0.2973], ["O", 0.1482, 0.5856, 0.4559], ["O", 0.0019, 0.5404, 0.7139]]}, "run_times": ["r²SCAN and HSE06 on the channel's crystal in our DFT code (8 atoms): 296 s on 16 vCPUs (Intel Xeon).", "melt, quench and vibrations of the glass with PET-MAD, 6 runs (105 atoms): 1,186 to 1,490 s each on 4 vCPUs (Intel Xeon).", "r²SCAN relaxation of the glass in our DFT code, 6 runs (105 atoms): 248 to 983 s each on 16 vCPUs (AMD EPYC, Intel Xeon).", "levels of the glass in our DFT code, once with HSE06 and twice with dielectric-dependent PBE0, 6 runs (105 atoms): 275 to 430 s each on 16 vCPUs (AMD EPYC, Intel Xeon).", "melt and quench of the insulator on the channel with PET-MAD, 10 runs (261 atoms): 1,205 to 3,281 s each on 16 vCPUs (AMD EPYC).", "r²SCAN relaxation of the stack in our DFT code, 10 runs (261 atoms): 444 to 1,252 s each on 16 vCPUs (AMD EPYC, Intel Xeon)."]}